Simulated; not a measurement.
{"formula": "LiY2AgSe4", "space_group": "P2/m", "property": "band gap", "method": {"name": "HSE06, without phonons or spin–orbit coupling, but for the values that name the coupling", "program": "dft", "known_error": "In our tests on 80 compounds of Cu or Ag, HSE06 missed the measured gap by 0.35 eV on average, and was usually too narrow."}, "notes": ["HSE06's band edges were sought on its k-mesh, at points where the ground state's bands lie at or near their edges, and where its own levels pointed to a narrower gap. So a place that symmetry doesn't fix is usually taken from those bands, and is only rough.", "Coordinates of k are in the reciprocal axes of the conventional cell."], "values": {"band_gap_eV": 2.35, "gap_type": "indirect", "valence_top_at": "zone-boundary point k = (0, 0, 0.5)", "conduction_bottom_at": "Γ", "least_direct_gap_eV": 2.64, "least_direct_gap_at": "near k = (0.07, 0, −0.23)", "band_gap_with_spin_orbit_eV": 2.33}, "structure": {"cell": {"a": 6.941, "b": 4.108, "c": 7.112, "beta": 110.13}, "sites": [["Li", "1a", 0, 0, 0], ["Ag", "1f", 0, 0.5, 0.5], ["Y", "1e", 0.5, 0.5, 0], ["Y", "1g", 0.5, 0, 0.5], ["Se", "2m", 0.2527, 0, 0.7531], ["Se", "2n", 0.2528, 0.5, 0.2477]], "relaxed_in": "r²SCAN", "starting_structure": "a calculated one from the Alexandria database"}, "ground_state": {"method": "r²SCAN", "program": "dft", "energy_above_hull_meV_per_atom": 22, "band_gap_eV": 1.82, "magnetic_order": "none"}, "notes_on_the_results": {"notes": ["The gap with spin–orbit coupling is HSE06's, less the 0.02 eV that the coupling takes from the gap in r²SCAN on this structure."]}, "run_times": {"this_property": ["HSE06 single point with band energies (8 atoms, 54 k-points, bands at 9 k-points): 25 s on 16 vCPUs (Intel Xeon).", "r²SCAN+SOC single point with band energies (8 atoms, 54 k-points, with a search for the band edges over many further k-points): 13 s on 16 vCPUs (Intel Xeon).", "Together these used 10 vCPU-minutes.", "Of these, the runs added for a study of the band edges with spin–orbit coupling (methods run: r²SCAN+SOC) used 3.5 vCPU-minutes.", "A calculation may also rest on runs that weren't added for it."]}}